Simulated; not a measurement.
{"formula": "TiTaTe4", "space_group": "C2/m", "property": "Bader charges", "method": {"name": "r²SCAN+rVV10, with Bader's analysis of the density", "program": "our DFT code", "known_error": "In our tests on over 100 crystals, our DFT code's and VASP's mean charges of an element differed by 0.01 e in the median, and by about 0.3 e at most, in perchlorates, where our DFT code's match a calculation with all the electrons."}, "notes": ["Sites are numbered by element in the order of the structure's list, and are given only where an element's atoms differ by 0.05 e or more.", "A Bader charge is not an oxidation state: in a salt it's usually smaller, and in an alloy it also counts how the atoms share the space.", "Our own script averages the atoms' charges, and gives any maximum of the density on a bond between two like atoms of a non-metal or metalloid to those atoms.", "Electrons between the atoms, as in an electride, count as an atom's unless the density has a maximum there.", "The values leave out spin–orbit coupling."], "values": {"mean_charges_e": {"Ti": 1.45, "Ta": 1.37, "Te": -0.7}, "charges_of_unlike_sites_e": {"Te1": -0.68, "Te2": -0.73}, "mean_basin_volumes_Å3": {"Ti": 11.0, "Ta": 15.8, "Te": 34.5}}, "structure": {"cell": {"a": 15.029, "b": 3.744, "c": 6.489, "beta": 115.63}, "sites": [["Ti", "2a", 0, 0, 0], ["Ta", "2d", 0, 0.5, 0.5], ["Te", "4i", 0.1294, 0, 0.4601], ["Te", "4i", 0.3718, 0, 0.0361]], "relaxed_in": "r²SCAN+rVV10", "starting_structure": "a calculated one from the Open Quantum Materials Database"}, "ground_state": {"method": "r²SCAN+rVV10", "program": "our DFT code", "energy_above_hull_meV_per_atom": 18, "magnetic_order": "none"}, "run_times": {"this_property": ["Our DFT code, r²SCAN+rVV10 single point with Bader charges (6 atoms, 588 k-points): 28 s on 16 vCPUs (AMD EPYC)."]}}